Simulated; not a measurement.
{"title": "GaCl₂* → GaCl* + Cl*, at two bonded surface atoms (Al–H and N–GaCl₂) on AlN(10-10)", "sort": "decomposition of an adsorbed fragment", "process": "epitaxy on AlN from the vapour, or its doping, pretreatment or contamination", "equation": "GaCl₂* → GaCl* + Cl*", "surface": "AlN(10-10): the unreconstructed m-plane. It is clean but for the reacting site. The site is two bonded surface atoms (Al and N), of which the first bears H and the second GaCl₂. In the equation, * marks a group on the surface.", "series": [{"series": "decomposition of an adsorbed fragment, as the reaction changes (crystal: AlN; face: (10-10); cover of the other sites: none; site: two bonded surface atoms; group's atom: the anion; other atom's group: H)", "what_changes": "the reaction", "here": "GaCl₂* → GaCl* + Cl*, at two bonded surface atoms (Al–H and N–GaCl₂)"}, {"series": "decomposition of an adsorbed fragment, as the crystal changes (reaction: GaCl₂* → GaCl* + Cl*; face: (10-10); cover of the other sites: none; site: two bonded surface atoms; group's atom: the anion; other atom's group: H)", "what_changes": "the crystal", "here": "AlN, at two bonded surface atoms (Al–H and N–GaCl₂)"}], "method": {"slab": "The slab has 6 atomic layers, and was built at the bulk's r²SCAN+rVV10 lattice constants. Its lowest two layers are held, as is the underside's ending of H. The top's reconstruction and cover were chosen, and weren't tested against others. For this record DFT relaxed all but the 48 held atoms of the slab's 116 (Al₄₈GaN₄₈H₁₇Cl₂), in a periodic cell of 12.42 by 9.95 Å at 90° (1.23 nm²) that is 25 Å high. Any DFT that went into making the slab beforehand, as for its lattice constants, was done in our DFT code, another plane-wave PAW code.", "dft": "Plane-wave PAW DFT in VASP 6.6.1, with a cutoff of 500 eV, a 2×2 mesh of k-points shifted from Γ by 0.5 and 0.5 of a step, Gaussian smearing of 0.02 eV and a dipole correction. The PAW datasets are VASP's Al, Cl_h, Ga_d, H_GW and N_GW_new, whose projectors are applied in real space on slabs. Structures were converged on r²SCAN+rVV10's own forces, to 0.03 eV/Å unless a doubt says otherwise, by our optimiser, in which a learned potential only chooses the next point. Each energy is then a single point from a fresh start, with its total moment held at a whole number. Where a closed shell on a slab had orbitals that polarise easily, or a narrow gap, a start with opposed moments was tried too, and a triplet if that won, if the gap was narrow or, in r²SCAN+rVV10, if one atom had filled and empty levels close together. A molecule with a small gap was tried at other total moments. Other methods began from r²SCAN+rVV10's moments, and on a slab kept an open shell's total. The lowest state is given, and that search can miss a lower one. The values in HSE06-D3(BJ), rev-vdW-DF2 and RPBE are such single points on r²SCAN+rVV10's structures, and not those methods' own minima or saddles. RPBE has no dispersion term, so can put a state that dispersion binds, as it does a large adsorbed molecule, far too high. Short launches in RPBE start each run, seed its spins, and print the charges of r²SCAN+rVV10's orbitals, which they then hold still. Their energies and forces, of which VASP can warn, aren't used.", "search": "Paths were searched with the potential PET-MAD (PET-MAD-S 1.6, learned from r²SCAN without spin), with D3(BJ) added. From 12 choices of reacting atoms it relaxed 101 poses with the bonds half made, tried to climb from 16 of them to saddles, and drove the bonds from 10 other starts, and found 16 paths, repeats included. The choices were of these sorts: the group's Cl moves to a surface Al atom that is three or more bonds from its site, and its Ga atom bonds to a surface N atom that is two bonds from its site; the group's Cl moves to a surface Al atom that is three or more bonds from its site, and its Ga atom bonds to a surface Al atom that is three or more bonds from its site; the group's Cl moves to a surface N atom that is two bonds from its site, and its Ga atom bonds to a surface Al atom that is three or more bonds from its site; the group's Cl moves to a surface N atom that is two bonds from its site, and its Ga atom bonds to a surface N atom that is two bonds from its site. 3 of the lowest paths were then tried in DFT. The record gives one that runs downhill from the gas if there is one, and otherwise the lowest, preferring those without side reactions. Each saddle has a negative curvature in DFT, and was followed down on both sides. A lower path, or another reaction altogether, may exist.", "zero_point_terms": "They are harmonic, from the vibrations of 14 atoms at and around the reacting bonds, with all the others held. Each is for r²SCAN+rVV10's own states, and needn't suit a method whose value is between others. DFT's are from central differences of 0.03 Å, which soften the turning of an X–H, so that a free H₂'s or HF's reads up to about 200i cm⁻¹. "}, "known_errors": ["This sort of step missed our check against measurements. Against a barrier that we estimated from the measured lifetime of SiH₃ on Si(001) and an assumed prefactor, with zero-point terms added and the lowest of our mechanisms, r²SCAN+rVV10 was 0.34 eV too low (36% of its size). On the same structures the error was 0.34 eV (37%) in HSE06-D3(BJ), 0.53 eV (56%) in rev-vdW-DF2, 0.40 eV (43%) in RPBE. These checks, and any counts of repeated searches, are from calculations in our DFT code, another code. On our DFT code's structures for 81 cases, VASP's barriers and energies differed from that code's by a mean 0.016 eV in r²SCAN+rVV10 (1.4% of their mean size), by 0.009 eV or less in HSE06-D3(BJ) and RPBE (under 1%), and by 0.031 eV in rev-vdW-DF2 (3%). In the 38 quickest of 64 cases that were repeated whole, r²SCAN+rVV10's values differed by a median 0.013 eV (1%). But three of those searches ended with another path or site, and had values up to fourfold, or 1.5 eV, apart.", "In 94 random steps of this kind, a second search with two to four times the tries found a path more than 0.1 eV lower, or one with no barrier, in 6, where barriers averaged 1.0 eV. Six slower ones hadn't ended, and neither search can find a mechanism that wasn't among its routes.", "In our DFT code, a finer k-mesh moved barriers and reaction energies by under 0.01 eV on average (under 1%), and by 0.17 eV at most.", "Energies are electronic ones, extrapolated to no smearing, with no zero-point, thermal or entropy terms and no spin–orbit coupling. They hold for this slab and coverage, and the slab's size wasn't varied for this case."], "doubts": ["Some of these results are doubtful; see the notes after them."], "reacting_bonds": {"site_and_mechanism": "the group's Cl moves to a surface Al atom that is three or more bonds from its site, and its Ga atom bonds to a surface N atom that is two bonds from its site", "bonds_to_form": ["Cl115–Al9", "Ga114–N7"], "bonds_to_break": ["Ga114–Cl115"]}, "outcome": "One saddle was found on the path.", "values": [{"quantity": "barrier", "definition": "The energy of the saddle less that of the path's start.", "eV": {"r²SCAN+rVV10": 0.19, "HSE06-D3(BJ)": 0.18, "rev-vdW-DF2": 0.14, "RPBE": 0.09}, "agreement": "The slab's 3 methods with dispersion span 0.05 eV, or 26% of r²SCAN+rVV10's value.", "zero_point_term_to_add_eV": {"r²SCAN+rVV10": -0.02}}, {"quantity": "reverse barrier", "definition": "The energy of the saddle less that of the path's end.", "eV": {"r²SCAN+rVV10": 0.0, "HSE06-D3(BJ)": 0.01, "rev-vdW-DF2": 0.01, "RPBE": 0.01}, "agreement": "The slab's 3 methods with dispersion span 0.01 eV.", "zero_point_term_to_add_eV": {"r²SCAN+rVV10": 0.0}}, {"quantity": "reaction energy", "definition": "The energy of the path's end less that of the surface before the step. It's negative where the step releases energy. The product is the minimum in which this path ends, and may not be the lowest.", "eV": null, "withheld_because": ["In the product the neighbouring H has passed to the Ga, so this isn't the equation's energy."]}], "rate_constants": {"about": "log₁₀ of rates in s⁻¹ over one saddle at one site, by harmonic transition-state theory. Each takes its method's energies, and r²SCAN+rVV10's quantum vibrations of the atoms that the zero-point terms cover, with those under 50 cm⁻¹ raised to that. The spread is that of the methods with dispersion. It isn't the whole error, since tunnelling, other paths, anharmonic motion and the other atoms' entropy are left out. None is given where a barrier is too low for the theory, or from a molecule that the method binds by under 3kT. They haven't been checked against measurements, and aren't rates of growth or etching.", "tables": [{"of": "From the path's start over the saddle.", "rates": [{"celsius": 1100, "log10_per_second": {"r²SCAN+rVV10": 11.9, "HSE06-D3(BJ)": 12.0, "rev-vdW-DF2": 12.1, "RPBE": 12.3}, "spread_in_decades": 0.2}, {"celsius": 1350, "log10_per_second": {"r²SCAN+rVV10": 12.0, "HSE06-D3(BJ)": 12.1, "rev-vdW-DF2": 12.2, "RPBE": 12.3}, "spread_in_decades": 0.2}, {"celsius": 1600, "log10_per_second": {"r²SCAN+rVV10": 12.1, "HSE06-D3(BJ)": 12.1, "rev-vdW-DF2": 12.2, "RPBE": 12.4}, "spread_in_decades": 0.1}]}]}, "notes": ["A separate search over sites and conformers found no product of this equation alone that lies more than 0.05 eV below this path's.", "HSE06-D3(BJ)'s exact exchange is on VASP's coarser grid (PRECFOCK = Fast). "], "states": {"about": "All of these are r²SCAN+rVV10's, unless a key names another method. An atom's number is its place in the cell, and a bonded neighbour is any atom within about 1.3 times the sum of the covalent radii, which at a saddle can be a mere contact. Energies count from the surface before the step, with any arriving gas far away. An imaginary wavenumber is from DFT's curvature along a direction that the optimiser's model gave, so its size is roughly a lower limit. Stiff vibrations are the harmonic ones above 1300 cm⁻¹, of the atoms around the reacting bonds alone. A slab's gap and edges are those of the whole thin slab at its k-points, surface states and underside included, so they aren't the material's own. Those points omit Γ, so they can overstate even the slab's gap, and serve only to compare states. The dipole is the whole cell's, and is positive where its positive end is on top. Bader's charges are from VASP's smooth valence density, in basins that critic2 found, and in tests lay up to 0.23 e from those of our DFT code (about 6% of Si's, and 10% of H's). ", "in_order": [{"state": "the surface before the step", "is": "a minimum", "energy_eV": 0.0, "lengths_Å": {"Cl115–Al9": 3.93, "Ga114–N7": 3.08, "Ga114–Cl115": 2.39}, "stiff_vibrations_per_cm": [1576], "bonded_neighbours_Å": {"N7": "Al3 1.78, Al27 1.83, Al28 1.86", "Al9": "N13 1.76, N30 1.84, N29 1.84", "Ga114": "N6 1.85, Cl116 2.12, Cl115 2.39", "Cl115": "Al10 2.32, Ga114 2.39"}, "bader_charges_e": {"N7": -2.31, "Al9": 2.33, "Ga114": 1.55, "Cl115": -0.73}, "gap_eV": {"r²SCAN+rVV10": 2.88, "HSE06-D3(BJ)": 3.73}, "band_edges_from_the_vacuum_eV": {"r²SCAN+rVV10": {"highest_filled": -5.82, "lowest_empty": -2.93}, "HSE06-D3(BJ)": {"highest_filled": -6.31, "lowest_empty": -2.59}}, "dipole_e_Å": 0.74}, {"state": "the path's start", "is": "a minimum", "energy_eV": -0.73, "lengths_Å": {"Cl115–Al9": 3.9, "Ga114–N7": 2.1, "Ga114–Cl115": 2.55}, "stiff_vibrations_per_cm": [2027], "bonded_neighbours_Å": {"N7": "Al3 1.82, Al27 1.89, Al28 1.95, Ga114 2.10", "Al9": "N13 1.77, N30 1.84, N29 1.85", "Ga114": "H113 1.54, N6 2.10, N7 2.10, Cl115 2.55, Cl116 2.55", "Cl115": "Al10 2.25, Ga114 2.55"}, "bader_charges_e": {"N7": -2.21, "Al9": 2.33, "Ga114": 1.42, "Cl115": -0.76}, "gap_eV": {"r²SCAN+rVV10": 2.8, "HSE06-D3(BJ)": 3.59}, "dipole_e_Å": 0.67, "other_bonds_since_the_reactants": "Al11–Cl116 and H113–Ga114 formed, and Al2–H113 and Ga114–Cl116 parted"}, {"state": "the saddle", "is": "a saddle", "energy_eV": -0.54, "lengths_Å": {"Cl115–Al9": 2.72, "Ga114–N7": 1.99, "Ga114–Cl115": 3.82}, "angles_deg": {"Ga114–Cl115–Al9": 122, "Cl115–Ga114–N7": 132}, "stiff_vibrations_per_cm": [2029], "bonded_neighbours_Å": {"N7": "Al3 1.82, Al27 1.92, Al28 1.94, Ga114 1.99", "Al9": "N13 1.78, N30 1.86, N29 1.91, Cl115 2.72", "Ga114": "H113 1.54, N7 1.99, N6 2.06, Cl116 2.36", "Cl115": "Al10 2.29, Al9 2.72"}, "bader_charges_e": {"N7": -2.2, "Al9": 2.36, "Ga114": 1.39, "Cl115": -0.84}, "gap_eV": {"r²SCAN+rVV10": 2.66, "HSE06-D3(BJ)": 3.44}, "dipole_e_Å": 0.73, "other_bonds_since_the_reactants": "Al11–Cl116 and H113–Ga114 formed, and Al2–H113 parted"}, {"state": "the path's end", "is": "a minimum", "energy_eV": -0.55, "lengths_Å": {"Cl115–Al9": 2.53, "Ga114–N7": 1.99, "Ga114–Cl115": 3.98}, "stiff_vibrations_per_cm": [2031], "bonded_neighbours_Å": {"N7": "Al3 1.82, Al27 1.92, Al28 1.95, Ga114 1.99", "Al9": "N13 1.79, N30 1.87, N29 1.92, Cl115 2.53", "Ga114": "H113 1.54, N7 1.99, N6 2.06, Cl116 2.35", "Cl115": "Al10 2.36, Al9 2.53"}, "bader_charges_e": {"N7": -2.2, "Al9": 2.37, "Ga114": 1.39, "Cl115": -0.85}, "gap_eV": {"r²SCAN+rVV10": 2.68, "HSE06-D3(BJ)": 3.46}, "dipole_e_Å": 0.76, "other_bonds_since_the_reactants": "Al11–Cl116 and H113–Ga114 formed, and Al2–H113 parted"}]}, "structures": {"about": "Positions in Å of the reacting groups and the atoms that hold them, with the vacuum along +z. The slab is periodic in its plane, so two bonded atoms may be printed a cell apart. The minima and saddles are r²SCAN+rVV10's.", "the path's start": "Al3 7.74 2.51 13.49; N6 4.79 4.30 13.78; N7 7.63 4.30 13.78; Al9 1.57 7.57 13.54; Al10 4.66 7.56 13.76; N13 1.56 9.33 13.71; Al27 6.21 4.97 12.73; Al28 9.29 4.96 13.01; N29 0.00 6.83 12.90; N30 3.13 6.84 12.90; H113 6.20 3.90 16.54; Ga114 6.21 4.75 15.26; Cl115 4.60 6.65 15.82; Cl116 7.82 6.65 15.82", "the saddle": "Al3 7.76 2.49 13.46; N6 4.81 4.32 13.84; N7 7.65 4.28 13.78; Al9 1.65 7.54 13.68; Al10 4.56 7.58 13.75; N13 1.57 9.32 13.70; Al27 6.20 4.99 12.74; Al28 9.31 4.95 13.01; N29 0.04 6.83 12.96; N30 3.12 6.83 12.80; H113 6.23 3.70 16.51; Ga114 6.32 4.55 15.23; Cl115 3.44 7.02 15.67; Cl116 7.12 6.68 15.84", "the path's end": "Al3 7.76 2.49 13.46; N6 4.81 4.33 13.84; N7 7.65 4.28 13.78; Al9 1.67 7.54 13.72; Al10 4.56 7.57 13.73; N13 1.57 9.33 13.70; Al27 6.20 4.99 12.73; Al28 9.31 4.95 13.01; N29 0.04 6.84 12.97; N30 3.12 6.82 12.78; H113 6.23 3.69 16.51; Ga114 6.31 4.54 15.23; Cl115 3.25 7.06 15.64; Cl116 7.05 6.69 15.84"}, "notes_on_the_results": {"doubts": ["As relaxed, the path's start differs from the surface as it was built and described: it has gained 2 Al–Cl bonds, 1 H–Ga bond and 1 N–Ga bond and has lost 1 Al–H bond.", "As relaxed, the surface differs from the surface as it was built and described: it has gained 1 Al–Cl bond."]}, "run_times": ["relaxations with the learned potential PET-MAD and D3(BJ) (116 atoms): 84 s on 8 vCPUs (Intel Xeon).", "search for the step's paths with the learned potential PET-MAD and D3(BJ) (116 atoms): 2,633 s on 16 vCPUs (AMD EPYC).", "r²SCAN+rVV10 relaxation in VASP, with the learned potential PET-MAD choosing the steps, 2 runs (116 atoms): 571 to 620 s each on 32 vCPUs (AMD EPYC).", "r²SCAN+rVV10 single point in VASP, after a rough start in RPBE, 5 runs (116 atoms): 344 to 466 s each on 32 vCPUs (AMD EPYC, Intel Xeon).", "r²SCAN+rVV10 search for saddles and their ends in VASP, with the learned potential PET-MAD choosing the steps (116 atoms): 9,452 s on 32 vCPUs (AMD EPYC).", "rev-vdW-DF2 single point in VASP, after a rough start in RPBE, 4 runs (116 atoms): 313 to 485 s each on 16 vCPUs (AMD EPYC, Intel Xeon).", "RPBE single point in VASP, after a rough start in RPBE, 4 runs (116 atoms): 305 to 389 s each on 16 vCPUs (AMD EPYC, Intel Xeon).", "HSE06-D3(BJ) single point in VASP, after a rough start in RPBE, 4 runs (116 atoms): 2,062 to 3,728 s each on 32 vCPUs (AMD EPYC, Intel Xeon).", "r²SCAN+rVV10 force constants by finite differences in VASP, 4 runs (116 atoms): 8,233 to 10,292 s each on 32 vCPUs (AMD EPYC, Intel Xeon).", "search for the lowest product with the learned potential PET-MAD and D3(BJ) (116 atoms): 350 s on 16 vCPUs (Intel Xeon)."]}